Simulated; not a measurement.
{"formula": "CsCuCl3", "space_group": "C2/m", "property": "effective masses", "method": {"name": "r²SCAN+rVV10 without spin–orbit coupling or phonons, as the bare bands' conductivity masses, averaged over each edge's carriers at 300 K", "program": "The DFT code and BoltzTraP2 26.3.1"}, "notes": ["A carrier's mass is the harmonic mean over directions.", "The distance to the next band is the least at one k-point, among the states within 0.1 eV of the edge.", "A density-of-states mass is that of one band with both spins which would hold as many carriers.", "The moments are held in their order, which a real crystal may have lost at 300 K. Another order, even of nearly the same energy, can halve or double a heavy mass.", "Coordinates of k are in the reciprocal axes of the conventional cell.", "The remaining notes are on the crystal's structure and ground state.", "Without a U, the gap in r²SCAN+rVV10 of a compound with moments on an open d shell can be several times too narrow.", "r²SCAN+rVV10 can choose the wrong magnetic order, or give one to a crystal that really has none."], "caution": "Some of these results are doubtful; see the notes after them.", "values": {"electron_mass_mₑ": 4.2, "electron_masses_by_direction_mₑ": {"normal to the bc plane": 2.1, "along b": 4.9, "along c": 31}, "electron_density_of_states_mass_mₑ": 3.4, "effective_density_of_conduction_states_at_300_K_per_cm3": 1.6e+20, "conduction_bottom_at": "zone-boundary point k = (1, 0, −0.5)", "distance_to_the_next_conduction_band_of_its_spin_eV": 0.14, "distance_to_the_conduction_bottom_of_the_other_spin_eV": 4.25, "hole_mass_mₑ": 8.8, "hole_masses_by_direction_mₑ": {"along b": 4.8, "at 5° from c": 9.9, "at 5° from the normal to the bc plane": 32}, "hole_density_of_states_mass_mₑ": 5.8, "effective_density_of_valence_states_at_300_K_per_cm3": 3.5e+20, "valence_top_at": "zone-boundary point k = (1, 0, 0)", "distance_to_the_next_valence_band_of_its_spin_eV": 0.09, "distance_to_the_valence_top_of_the_other_spin_eV": 0.2}, "structure": {"cell": {"a": 12.328, "b": 7.062, "c": 6.015, "beta": 93.5}, "sites": [["Cs", "4i", 0.3326, 0, 0.2472], ["Cu", "2a", 0, 0, 0], ["Cu", "2c", 0, 0, 0.5], ["Cl", "4i", 0.1601, 0, 0.7098], ["Cl", "8j", 0.0768, 0.2328, 0.2321]], "relaxed_in": "r²SCAN+rVV10", "starting_structure": "a calculated one from the Materials Project"}, "ground_state": {"method": "r²SCAN+rVV10", "program": "dft", "energy_above_hull_meV_per_atom": 6, "magnetic_order": "ferromagnetic"}, "notes_on_the_results": {"notes": ["The gap of these bands, 0.59 eV, is well under HSE06's, 2.44, but HSE06 can overstate the gaps of such compounds, so either may be the nearer.", "The remaining notes are on the crystal's structure and ground state.", "The crystal's relaxation began in space group P6_3mc with 10 atoms in the primitive cell, and didn't keep that symmetry.", "The crystal lies 6 meV per atom above another structure of this formula, a measured one (COD 1539944) in space group P6_122."], "on_the_method": {"known_error": "We have no test on magnets or on bands as narrow as its electrons' and holes', whose masses depend strongly on the functional, and whose real carriers often hop as small polarons."}}, "run_times": {"this_property": ["r²SCAN+rVV10 single point with band energies, 5 runs (10 atoms, 144 k-points, spin-polarised): from 16 s (bands at 42 k-points) to 30 s (bands at 320 k-points) on 16 vCPUs (AMD EPYC), summing to 1.9 min.", "BoltzTraP2, band interpolation and Boltzmann transport (10 atoms, 6 bands, 369 irreducible k-points): 9 s on 4 vCPUs (AMD EPYC).", "Together these used 31 vCPU-minutes."]}}